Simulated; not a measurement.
{"formula": "Li2ZrTeO6", "space_group": "R3", "property": "Raman spectrum", "method": {"name": "harmonic modes at Γ, from force constants, Born charges and Raman tensors by perturbation theory in r²SCAN, with Placzek's formula for a powder's areas at 532 nm and 300 K, off resonance", "program": "The DFT code, with our own scripts for the modes, their symmetries and their areas", "known_error": "In our tests on 40 insulators, half of 110 measured Raman lines were met within 1.4%, and nine in ten within 7%; the line of largest area was the one that is measured strongest in 8 of 10 crystals (whose spectra we took from memory), and no efficiency was set against a measured one."}, "notes": ["Strongest means of largest area. Widths aren't calculated, and a narrow line may stand taller.", "Only a few kinds of bond are examined in naming a mode's motion, so it may also stretch others.", "Stability away from Γ wasn't calculated.", "The values leave out spin–orbit coupling.", "The remaining notes are on the crystal's structure and ground state.", "The gap in r²SCAN is typically 20 to 30% too narrow, by our tests."], "caution": "Some of these results are doubtful; see the notes after them.", "structure": {"cell": {"a": 5.167, "c": 13.898}, "sites": [["Li", "3a", 0, 0, 0], ["Li", "3a", 0, 0, 0.5111], ["Zr", "3a", 0, 0, 0.7254], ["Te", "3a", 0, 0, 0.2211], ["O", "9b", 0.0359, 0.7083, 0.2951], ["O", "9b", 0.048, 0.3608, 0.8025]], "relaxed_in": "r²SCAN", "starting_structure": "a measured one from the Crystallography Open Database"}, "values": {"lines_allowed_by_symmetry": 18, "strongest_line_cm-1": 810, "strongest_line_percent_of_area": 24, "strongest_line_efficiency_1e-9_per_cm_per_sr": 160, "total_efficiency_1e-9_per_cm_per_sr": 680, "lines": [{"frequency_cm-1": 178, "symmetry": "A", "area_percent_of_strongest": 9, "kinetic_energy_and_motion": "Li 73%"}, {"frequency_cm-1": 186, "symmetry": "A", "area_percent_of_strongest": 10, "kinetic_energy_and_motion": "O 41%, Li 37%, Zr 21%"}, {"frequency_cm-1": 199, "symmetry": "E", "area_percent_of_strongest": 5, "kinetic_energy_and_motion": "O 69%, Zr 21%"}, {"frequency_cm-1": 227, "symmetry": "E", "area_percent_of_strongest": 5, "kinetic_energy_and_motion": "O 56%, Zr 31%"}, {"frequency_cm-1": 249, "symmetry": "E", "area_percent_of_strongest": 5, "kinetic_energy_and_motion": "O 80%; bends TeO₆ groups"}, {"frequency_cm-1": 291, "symmetry": "A", "area_percent_of_strongest": 2, "kinetic_energy_and_motion": "Li 52%, O 27%"}, {"frequency_cm-1": 337, "symmetry": "A", "area_percent_of_strongest": 15, "kinetic_energy_and_motion": "O 66%, Te 16%; bends TeO₆ groups"}, {"frequency_cm-1": 361, "symmetry": "A", "area_percent_of_strongest": 71, "kinetic_energy_and_motion": "O 91%; turns TeO₆ groups"}, {"frequency_cm-1": 386, "symmetry": "E", "area_percent_of_strongest": 3, "kinetic_energy_and_motion": "Li 47%, Te 23%, O 23%"}, {"frequency_cm-1": 416, "symmetry": "A", "area_percent_of_strongest": 23, "kinetic_energy_and_motion": "O 64%, Te 20%; bends TeO₆ groups"}, {"frequency_cm-1": 421, "symmetry": "E", "area_percent_of_strongest": 9, "kinetic_energy_and_motion": "Li 55%, O 36%"}, {"frequency_cm-1": 436, "symmetry": "E", "area_percent_of_strongest": 11, "kinetic_energy_and_motion": "Li 73%, O 20%"}, {"frequency_cm-1": 464, "symmetry": "A", "area_percent_of_strongest": 9, "kinetic_energy_and_motion": "O 82%; bends TeO₆ groups"}, {"frequency_cm-1": 471, "symmetry": "E", "area_percent_of_strongest": 33, "kinetic_energy_and_motion": "O 92%; bends TeO₆ groups"}, {"frequency_cm-1": 618, "symmetry": "E", "area_percent_of_strongest": 87, "kinetic_energy_and_motion": "O 99%; stretches Te–O antisymmetrically"}, {"frequency_cm-1": 638, "symmetry": "A", "area_percent_of_strongest": 12, "kinetic_energy_and_motion": "O 94%; stretches Te–O antisymmetrically"}, {"frequency_cm-1": 662, "symmetry": "E", "area_percent_of_strongest": 13, "kinetic_energy_and_motion": "O 96%; stretches Te–O antisymmetrically"}, {"frequency_cm-1": 810, "symmetry": "A", "area_percent_of_strongest": 100, "kinetic_energy_and_motion": "O 100%; stretches Te–O symmetrically"}], "optical_modes_by_where_symmetry_allows_them": {"Raman and infrared": "9A + 9E"}, "mean_electronic_permittivity": 3.97}, "ground_state": {"method": "r²SCAN", "program": "dft", "energy_above_hull_meV_per_atom": 0, "magnetic_order": "none"}, "notes_on_the_results": {"notes": ["The line at 618 cm⁻¹ is 87% as strong as the strongest, so a small error could make them change places.", "In the vibration at 810 cm⁻¹, with the largest move of an atom taken as 0.1 Å, the first-order changes of length include +0.09 Å for Te–O (1.91 to 1.94 Å long), −0.03 to +0.01 Å for Li–O (1.99 to 2.32 Å long, and changing most at 1.99) and −0.09 to −0.08 Å for Zr–O (2.05 to 2.13 Å long, and changing most at 2.05).", "For the three strongest lines, the sites with at least 15% of the kinetic energy are: O2 (54%) and O1 (46%) in the A line at 810 cm⁻¹; O2 (72%) and O1 (26%) in the E line at 618 cm⁻¹; O1 (76%) and O2 (16%) in the A line at 361 cm⁻¹. An element's sites are numbered in the structure's order.", "Polar modes are given at their transverse frequencies, with only the Raman area that is scattered within about 15 cm⁻¹ of those. Their longitudinal and oblique waves scatter at other frequencies, up to 831 cm⁻¹, and are left out of the lines, the total and the shares.", "The remaining notes are on the crystal's structure and ground state.", "The crystal's relaxation moved far from the starting structure."]}, "run_times": {"this_property": ["r²SCAN DFPT Γ-point phonons, permittivity and Born charges with their ground state (10 atoms, 98 k-points, further k-points of its own for the field's response): 34 s on 4 vCPUs (Intel Xeon Platinum 8488C).", "r²SCAN DFPT Raman tensors and χ⁽²⁾ with their ground state (10 atoms, 3×3×3 k-mesh, 4×4×4 k-mesh for the density and further k-points of its own for the field's response): 17 s on 16 vCPUs (AMD EPYC).", "Together these used 6.8 vCPU-minutes."]}}